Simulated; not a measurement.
{"formula": "NiCr2S4", "space_group": "C2/m", "property": "infrared spectrum", "method": {"name": "r²SCAN, from the harmonic vibrations at Γ and the Born charges, with those charges from Berry phases, and with the electronic permittivity in PBEsol+U (U = 2.8 eV on Cr and 6.2 eV on Ni)", "program": "dft", "known_error": "In our tests of r²SCAN on 200 measured infrared and Raman lines of 41 crystals, half of the frequencies were within 1.6% and nine in ten within 7%, soft ones worst, but no intensity was compared with a measurement; none of those tests was on a magnet."}, "notes": ["By symmetry, the optical modes are 6Ag + 3Bg, seen in Raman spectra alone; and 3Au + 6Bu, seen in infrared spectra alone.", "Only a few kinds of bond are examined in naming a mode's motion, so it may also stretch others.", "The lines are at their harmonic, transverse frequencies. Stability away from Γ wasn't calculated. Intensities are areas, averaged over directions and for a mole of the formula as it's written. A relative one has the largest as 100, and is null where symmetry forbids the line. Brackets give the direction of the field that is absorbed. Only the main shares of the kinetic energy are given.", "The remaining notes are on the crystal's structure and ground state.", "A real form can lie above another if it is made at high pressure or temperature. DFT can also misrank two forms, as r²SCAN puts rutile above anatase, and hcp Co above bcc.", "A non-collinear magnetic order, of which none was calculated, may be lower.", "r²SCAN's large moments can open a gap in a chalcogenide or pnictide of Fe, Co or Ni that is really a metal, as FeSe is, though a real gap may also be over twice as wide.", "r²SCAN can choose the wrong magnetic order, or give one to a crystal that really has none."], "caution": "Some of these results are doubtful; see the notes after them.", "values": {"infrared_active_lines": 9, "strongest_line_cm-1": 229, "its_intensity_km_per_mol": 792, "total_intensity_km_per_mol": 2205, "highest_polar_longitudinal_frequency_cm-1": 386, "lines": [{"frequency_cm-1": 128, "symmetry": "Au (∥ b)", "relative_intensity": 0, "raman_active": false, "kinetic_energy": "Ni 74%, Cr 19%", "motion": "stretches Ni–S"}, {"frequency_cm-1": 149, "symmetry": "Bu (⊥ b)", "relative_intensity": 13, "raman_active": false, "kinetic_energy": "Ni 76%, Cr 16%", "motion": "stretches Ni–S"}, {"frequency_cm-1": 153, "symmetry": "Bg", "relative_intensity": null, "raman_active": true, "kinetic_energy": "Cr 71%, S 29%"}, {"frequency_cm-1": 180, "symmetry": "Ag", "relative_intensity": null, "raman_active": true, "kinetic_energy": "Cr 53%, S 47%"}, {"frequency_cm-1": 202, "symmetry": "Ag", "relative_intensity": null, "raman_active": true, "kinetic_energy": "Cr 68%, S 32%"}, {"frequency_cm-1": 202, "symmetry": "Bu (⊥ b)", "relative_intensity": 14, "raman_active": false, "kinetic_energy": "Ni 75%", "motion": "stretches Ni–S"}, {"frequency_cm-1": 229, "symmetry": "Au (∥ b)", "relative_intensity": 100, "raman_active": false, "kinetic_energy": "S 83%", "motion": "stretches Ni–S and Cr–S"}, {"frequency_cm-1": 236, "symmetry": "Bu (⊥ b)", "relative_intensity": 22, "raman_active": false, "kinetic_energy": "S 89%"}, {"frequency_cm-1": 240, "symmetry": "Bg", "relative_intensity": null, "raman_active": true, "kinetic_energy": "S 97%"}, {"frequency_cm-1": 274, "symmetry": "Ag", "relative_intensity": null, "raman_active": true, "kinetic_energy": "S 80%, Cr 20%"}, {"frequency_cm-1": 300, "symmetry": "Ag", "relative_intensity": null, "raman_active": true, "kinetic_energy": "S 81%, Cr 19%", "motion": "stretches Cr–S"}, {"frequency_cm-1": 315, "symmetry": "Bg", "relative_intensity": null, "raman_active": true, "kinetic_energy": "S 74%, Cr 26%", "motion": "stretches Cr–S"}, {"frequency_cm-1": 332, "symmetry": "Au (∥ b)", "relative_intensity": 41, "raman_active": false, "kinetic_energy": "S 67%, Cr 33%", "motion": "stretches Cr–S"}, {"frequency_cm-1": 334, "symmetry": "Bu (⊥ b)", "relative_intensity": 53, "raman_active": false, "kinetic_energy": "S 64%, Cr 32%", "motion": "stretches Cr–S"}, {"frequency_cm-1": 338, "symmetry": "Bu (⊥ b)", "relative_intensity": 19, "raman_active": false, "kinetic_energy": "S 75%, Cr 21%"}, {"frequency_cm-1": 340, "symmetry": "Ag", "relative_intensity": null, "raman_active": true, "kinetic_energy": "S 78%, Cr 22%", "motion": "stretches Cr–S"}, {"frequency_cm-1": 368, "symmetry": "Ag", "relative_intensity": null, "raman_active": true, "kinetic_energy": "S 82%, Cr 18%", "motion": "stretches Cr–S"}, {"frequency_cm-1": 379, "symmetry": "Bu (⊥ b)", "relative_intensity": 16, "raman_active": false, "kinetic_energy": "S 61%, Cr 39%", "motion": "stretches Cr–S"}]}, "structure": {"cell": {"a": 12.468, "b": 3.445, "c": 5.898, "beta": 116.99}, "sites": [["Ni", "2a", 0, 0, 0], ["Cr", "4i", 0.262, 0, 0.2817], ["S", "4i", 0.1208, 0, 0.4475], ["S", "4i", 0.3656, 0, 0.0214]], "relaxed_in": "r²SCAN", "starting_structure": "a measured one from the Crystallography Open Database"}, "ground_state": {"method": "r²SCAN", "program": "dft", "energy_above_hull_meV_per_atom": 10, "magnetic_order": "antiferromagnetic", "kind_of_order_is_decided_in_this_method": false}, "notes_on_the_results": {"notes": ["HSE06 gave no electronic permittivity. The response to a field didn't converge with the k-points of our usual mesh, and no finer one was run. So PBEsol stood in for HSE06, with a U of 2.8 eV on Cr and 6.2 eV on Ni. In our tests PBEsol+U's value was 8 to 34% above HSE06's in seven magnets, and 81% in one with a narrow gap, so it doesn't compare well with another crystal's in HSE06.", "The Born charges, as means over directions and each element's atoms, are 1.96 for Ni, 2.39 for Cr and −1.68 for S. A line's dipole needn't follow from the mean Born charges, since their principal values run from 0.81 to 2.72 for Ni, from 1.22 to 3.10 for Cr and from −3.11 to −0.60 for S.", "The remaining notes are on the crystal's structure and ground state.", "The crystal lies 10 meV per atom above another structure of this formula, one from our own calculations in space group I4_1md.", "The magnetic order is undecided, since the lowest states are too close to rank with confidence."]}, "run_times": {"this_property": ["r²SCAN finite-difference Γ-point phonons with their ground state (14 atoms, 225 k-points, spin-polarised): 13 min on 16 vCPUs (AMD EPYC).", "r²SCAN single point with Berry-phase polarisation, 15 runs (14 atoms, 11×11×11 k-mesh, spin-polarised): 5.6 to 11 min each on 32 vCPUs (AMD EPYC), summing to 2.1 h.", "HSE06 single point (14 atoms, 40 k-points, spin-polarised): 6.8 min on 16 vCPUs (AMD EPYC).", "HSE06 DFPT permittivity and Born charges with their ground state (14 atoms, 40 k-points, spin-polarised): 33 min on 32 vCPUs (AMD EPYC).", "PBEsol+U single point (14 atoms, 48 k-points, spin-polarised): 16 s on 4 vCPUs (AMD EPYC).", "PBEsol+U single point (14 atoms, 225 k-points, spin-polarised): 21 s on 16 vCPUs (AMD EPYC).", "PBEsol+U single point with band energies, 3 runs (14 atoms, 225 k-points, spin-polarised): from 24 s (bands at 30 k-points) to 32 s (bands at 168 k-points) on 16 vCPUs (AMD EPYC), summing to 83 s.", "PBEsol+U DFPT permittivity and Born charges with their ground state (14 atoms, 225 k-points, 1,200-point k-mesh for the field's response in a reduced basis, spin-polarised): 14 min on 32 vCPUs (Intel Xeon).", "Together these used 97 vCPU-hours."]}}